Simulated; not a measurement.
{"formula": "HfNi6Si4", "space_group": "P-6m2", "property": "relaxed structure and formation energy", "method": {"name": "r²SCAN", "program": "dft", "known_error": "On alloys and other crystals with few anions or none in our tests, it missed measured formation enthalpies by 0.05 eV per atom and volumes by 1.5% on average. Its competing phases and elements may have used any of our builds. Put on one zero, their energies agreed within 0.13 meV per atom in nine of ten, but about one magnetic run in fifty ended in another state."}, "notes": ["A learned potential took the relaxation's first steps, and DFT finished it. No distortion of lower symmetry was looked for, except any that an order of spins or orbitals brings, so the crystal may be unstable against one.", "The values with spin–orbit coupling rest on a further run, with no atom moved. All the others leave it out.", "The hull is built from a list of measured and predicted phases of these elements, in the same method. Most of those were relaxed by a learned potential and then loosely by DFT, which in a few left the potential's cell as it was.", "In our tests the cohesive energies of 22 transition metals missed by 0.4 eV per atom on average, and a compound carries its elements' errors in proportion.", "The states at the Fermi level are averaged over about 0.1 eV.", "A label such as Ni1 counts that element's sites, in the structure's order.", "The formation energy is relative to hcp Hf, ferromagnetic fcc Ni and diamond Si.", "Our list of phases has no other structure of this formula, so none was compared."], "values": {"formation_energy_eV_per_atom": -0.644, "energy_above_hull_meV_per_atom": 0, "cohesive_energy_eV_per_atom": 5.46, "band_gap_eV": 0.0, "states_at_fermi_level_per_eV_per_atom": 0.67, "unenhanced_sommerfeld_coefficient_mJ_per_K2_per_mol_of_atoms": 1.58, "density_g_per_cm3": 8.12, "volume_Å3_per_atom": 11.95, "magnetic_order": "none", "formation_energy_with_spin_orbit_eV_per_atom": -0.642, "band_gap_with_spin_orbit_eV": 0.0, "states_at_fermi_level_with_spin_orbit_per_eV_per_atom": 0.66, "dimensions_of_bonding": 3, "is_polar": false, "nearest_neighbours_Å": {"Ni–Si": 2.23, "Hf–Si": 2.81}, "neighbours": {"Hf": "6 Si at 2.81 Å, 12 Ni (6 at 2.89 and 6 at 3.28 Å) and 2 Hf at 3.57 Å", "Ni1": "5 Si (1 at 2.27 and 4 at 2.36 Å), 6 Ni (2 at 2.59 and 4 at 2.68 Å) and 2 Hf at 3.28 Å", "Ni2": "4 Si (2 at 2.23 and 2 at 2.33 Å), 6 Ni (2 at 2.59 and 4 at 2.68 Å) and 2 Hf at 2.89 Å [distorted cuboctahedron]", "Si1": "9 Ni (3 at 2.27 and 6 at 2.33 Å) [tricapped trigonal prism]", "Si2": "6 Ni (2 at 2.23 and 4 at 2.36 Å), 2 Si at 2.75 Å and 2 Hf at 2.81 Å"}, "lowest_mixture_of_other_formulas": [{"formula": "Ni2Si", "space_group": "Pnma", "share_of_atoms": 0.545, "formation_energy_eV_per_atom": -0.529, "structure_is_from": "the Materials Project"}, {"formula": "HfNi2Si2", "space_group": "I4/mmm", "share_of_atoms": 0.455, "formation_energy_eV_per_atom": -0.774, "structure_is_from": "the Materials Project"}], "energy_above_that_mixture_meV_per_atom": -3}, "structure": {"cell": {"a": 6.523, "c": 3.567}, "sites": [["Hf", "1a", 0, 0, 0], ["Ni", "3j", 0.5346, 0.4654, 0], ["Ni", "3k", 0.2012, 0.7988, 0.5], ["Si", "1c", "1/3", "2/3", 0], ["Si", "3k", 0.8074, 0.1926, 0.5]], "relaxed_in": "r²SCAN", "before_relaxation": {"source": "a calculated one from the Alexandria database", "space_group": "P-6m2", "cell": {"a": 6.586, "c": 3.598}, "sites": [["Hf", "1a", 0, 0, 0], ["Ni", "3j", 0.5348, 0.4652, 0], ["Ni", "3k", 0.2011, 0.7989, 0.5], ["Si", "1c", "1/3", "2/3", 0], ["Si", "3k", 0.8079, 0.1921, 0.5]]}}, "notes_on_the_results": {"notes": ["The relaxed crystal is itself among the listed phases, one from Alexandria.", "No lower state came from starting with parallel or opposed spins."]}, "run_times": {"relaxation_and_ground_state": ["The learned potential PET-OMat, first guess at the structure, which DFT may not use (11 atoms): 8 s on 4 vCPUs (AMD EPYC).", "r²SCAN single point, 12 runs: from 8 s (11 atoms, 112 k-points, spin-polarised) to 1.9 min (22 atoms, 180 k-points, spin-polarised, light settings) on 4 vCPUs, summing to 9.6 min.", "r²SCAN relaxation (11 atoms, 396 k-points, 6 steps): 23 s on 4 vCPUs (Intel Xeon Platinum 8488C).", "r²SCAN single point with band energies (11 atoms, 396 k-points, bands at 148 k-points): 21 s on 4 vCPUs (AMD EPYC).", "r²SCAN single point with density of states (11 atoms, 200 k-points, 1,600-point k-mesh for the density of states): 18 s on 4 vCPUs (Intel Xeon 6975P-C).", "r²SCAN+SOC single point with density of states (11 atoms, 200 k-points, 1,600-point k-mesh for the density of states): 2.7 min on 4 vCPUs (Intel Xeon Platinum 8375C).", "Together these used 54 vCPU-minutes."]}}